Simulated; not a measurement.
{"formula": "S", "space_group": "C2", "property": "effective masses", "method": {"name": "r²SCAN+rVV10 without spin–orbit coupling or phonons, as the bare bands' conductivity masses, averaged over each edge's carriers at 300 K", "program": "The DFT code and BoltzTraP2 26.3.1", "known_error": "In our tests against HSE06 with spin–orbit coupling, r²SCAN's mean masses were 8% off for the electrons of 12 semiconductors and 13% off for the holes of nine, which were mostly too light."}, "notes": ["A carrier's mass is the harmonic mean over directions.", "The distance to the next band is the least at one k-point, among the states within 0.1 eV of the edge.", "Coordinates of k are in the reciprocal axes of the conventional cell.", "The remaining notes are on the crystal's structure and ground state.", "Another structure of this formula, a measured one (COD 9011362) in space group Fddd, made of separate S₈ molecules, lies 6 meV per atom below the crystal.", "The gap in r²SCAN+rVV10 is typically 20 to 30% too narrow, by our tests."], "values": {"electron_mass_mₑ": 1.3, "electron_masses_by_direction_mₑ": {"at 17° from c": 0.71, "at 17° from the normal to the bc plane": 1.9, "along b": 2.2}, "electron_density_of_states_mass_mₑ": 2.9, "effective_density_of_conduction_states_at_300_K_per_cm3": 1.2e+20, "conduction_bottom_at": "near k = (0.67, 0.44, −0.33)", "distance_to_the_next_conduction_band_eV": 0.0, "hole_mass_mₑ": 1.7, "hole_masses_by_direction_mₑ": {"at 9° from c": 0.83, "along b": 2.1, "at 9° from the normal to the bc plane": 8.6}, "hole_density_of_states_mass_mₑ": 3.6, "effective_density_of_valence_states_at_300_K_per_cm3": 1.7e+20, "valence_top_at": "near k = (1, 0, −0.17)", "distance_to_the_next_valence_band_eV": 0.0}, "structure": {"cell": {"a": 17.251, "b": 9.058, "c": 14.02, "beta": 113.27}, "sites": [["S", "2a", 0, 0, 0], ["S", "2b", 0, 0.2153, 0.5], ["S", "4c", 0.0175, 0.7124, 0.8535], ["S", "4c", 0.0225, 0.5082, 0.661], ["S", "4c", 0.0284, 0.2037, 0.2073], ["S", "4c", 0.0382, 0.0404, 0.3141], ["S", "4c", 0.0473, 0.5605, 0.9722], ["S", "4c", 0.0492, 0.6651, 0.572], ["S", "4c", 0.053, 0.0812, 0.6284], ["S", "4c", 0.0577, 0.607, 0.2817], ["S", "4c", 0.0608, 0.1348, 0.9334], ["S", "4c", 0.1908, 0.4079, 0.8936], ["S", "4c", 0.191, 0.8816, 0.2424], ["S", "4c", 0.1938, 0.9333, 0.5429], ["S", "4c", 0.2007, 0.4597, 0.2012], ["S", "4c", 0.2056, 0.9773, 0.8552], ["S", "4c", 0.2139, 0.3397, 0.6148], ["S", "4c", 0.2192, 0.5025, 0.5147], ["S", "4c", 0.2264, 0.819, 0.9684], ["S", "4c", 0.2381, 0.0285, 0.1666], ["S", "4c", 0.2407, 0.3141, 0.3244]], "relaxed_in": "r²SCAN+rVV10", "starting_structure": "a calculated one from the Materials Project"}, "ground_state": {"method": "r²SCAN+rVV10", "program": "dft", "energy_above_hull_meV_per_atom": 6, "magnetic_order": "none"}, "notes_on_the_results": {"notes": ["The remaining notes are on the crystal's structure and ground state.", "The crystal's relaxation began in space group P2 with 80 atoms in the primitive cell, and ended within 0.03 Å of the higher symmetry of space group C2."]}, "run_times": {"this_property": ["r²SCAN+rVV10 single point with band energies, 7 runs (40 atoms, 15 k-points): from 11 s (bands at 2 k-points) to 5.9 min (bands at 320 k-points) on 16 vCPUs, summing to 22 min.", "BoltzTraP2, band interpolation and Boltzmann transport (40 atoms, 13 bands, 630 irreducible k-points): 17 s on 4 vCPUs (AMD EPYC).", "Together these used 5.8 vCPU-hours."]}}